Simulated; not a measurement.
{"formula": "Cs3GeF7", "space_group": "P4/mbm", "property": "Seebeck coefficient against doping and temperature", "of": {"carriers": "electrons"}, "method": {"name": "Boltzmann equation at a constant relaxation time, on HSE06's bands with spin–orbit coupling, as our own script fitted them to its levels and r²SCAN's", "program": "The DFT code and BoltzTraP2 26.3.1", "known_error": "In our only tests with gaps over 1 eV in r²SCAN, on three oxides and TiCoSb, whose gaps reach 2.2 eV, it fell short of all 14 measured coefficients, typically by a third. Our checks add no k-points between the lines that a note describes, so a value can occasionally be off by several times what they show, above all where many bands cross near an edge, as in a supercell."}, "notes": ["Each mass is that of one parabolic band with as many electrons and the same conductivity or Seebeck coefficient.", "The values without an axis are for grains of all orientations side by side.", "While one sign of carrier conducts, the coefficient depends on how the relaxation time changes with energy, and not on its length. The second set of values has scattering in proportion to the density of states, which in doped crystals missed measurements by more, nearly always falling short, and sometimes had the wrong sign.", "The highest power factor is sought among the dopings of 10¹⁷ to 10²¹ per cm³ that give the coefficient the carriers' own sign, and leave the Fermi level within 0.5 eV of the gap.", "Doping only moves the Fermi level in the static crystal's bands, which is crude at 10²¹ per cm³. Phonon drag and polarons are left out, and whether the crystal can be so doped or so heated isn't calculated.", "The remaining notes are on the crystal's structure and ground state.", "The gap of a halide in r²SCAN is typically 25 to 35% too narrow, by our tests."], "caution": "Some of these results are doubtful; see the notes after them.", "structure": {"cell": {"a": 8.349, "c": 6.26}, "sites": [["Cs", "2a", 0, 0, 0], ["Cs", "4h", 0.1924, 0.6924, 0.5], ["Ge", "2d", 0, 0.5, 0], ["F", "2b", 0, 0, 0.5], ["F", "4g", 0.1527, 0.6527, 0], ["F", "8k", 0.3924, 0.8924, 0.2054]], "relaxed_in": "r²SCAN", "starting_structure": "a measured one from the Crystallography Open Database"}, "values": {"net_doping_per_cm3": [1e+18, 1e+19, 1e+20, 1e+21], "seebeck_coefficient_microvolt_per_K": {"300 K": [-408, -218, -72, null], "600 K": [-500, -304, -128, null], "900 K": [-553, -356, -171, null]}, "seebeck_coefficient_with_scattering_by_density_of_states_microvolt_per_K": {"300 K": [-363, -175, -46, null], "600 K": [-451, -257, -90, null], "900 K": [-502, -305, -125, null]}, "seebeck_coefficient_by_axis_microvolt_per_K": {"a": {"300 K": [-409, -218, -71, null], "600 K": [-499, -304, -128, null], "900 K": [-553, -356, -171, null]}, "c": {"300 K": [-407, -217, -73, null], "600 K": [-500, -304, -129, null], "900 K": [-553, -356, -171, null]}}, "conductivity_over_relaxation_time_1e18_per_ohm_m_s": {"300 K": [0.053, 0.53, 5.0, null], "600 K": [0.051, 0.51, 4.9, null], "900 K": [0.049, 0.49, 4.8, null]}, "conductivity_over_relaxation_time_by_axis_1e18_per_ohm_m_s": {"a": {"300 K": [0.054, 0.54, 5.1, null], "600 K": [0.052, 0.52, 5.0, null], "900 K": [0.05, 0.5, 4.8, null]}, "c": {"300 K": [0.052, 0.51, 4.9, null], "600 K": [0.05, 0.5, 4.8, null], "900 K": [0.048, 0.48, 4.6, null]}}, "fermi_level_above_the_conduction_band_bottom_eV": {"300 K": [-0.06, 0.01, 0.14, null], "600 K": [-0.17, -0.05, 0.13, null], "900 K": [-0.3, -0.12, 0.1, null]}, "conductivity_mass_in_electron_masses": {"300 K": [0.53, 0.53, 0.56, null], "600 K": [0.55, 0.55, 0.57, null], "900 K": [0.57, 0.57, 0.59, null]}, "seebeck_mass_in_electron_masses": {"300 K": [0.52, 0.52, 0.53, null], "600 K": [0.52, 0.52, 0.53, null], "900 K": [0.53, 0.53, 0.53, null]}, "highest_power_factor_over_relaxation_time_1e10_W_per_m_K2_s": {"300 K": 3.0, "600 K": 8.2, "900 K": 14}, "doping_at_that_power_factor_per_cm3": {"300 K": 3e+19, "600 K": 9e+19, "900 K": 2e+20}, "seebeck_coefficient_at_that_power_factor_microvolt_per_K": {"300 K": -132, "600 K": -136, "900 K": -141}, "gap_of_these_bands_eV": 6.91}, "ground_state": {"method": "r²SCAN", "program": "dft", "energy_above_hull_meV_per_atom": 0, "magnetic_order": "none"}, "notes_on_the_results": {"notes": ["The bands are r²SCAN's, corrected by a fit to HSE06's own levels at 35 k-points. Near the edges the fit misses a point that is left out of it by about 1 meV, on average.", "The bands have a gap of 6.91 eV, against a gap of 5.66 eV in r²SCAN with spin–orbit coupling.", "Within 0.3 eV of their bottom, the conduction bands have minima at Γ (one valley).", "The sums count the calculated bands' states within 1.2 eV of the band edges, with BoltzTraP2's limit on the Fermi function's argument (fd._FD_XMAX) set to 60. For the second set, our script finds the mean squared velocity at each energy in bins of 0.005 meV, on up to eight randomly shifted k-meshes.", "BoltzTraP2 interpolated the bands from 390 k-points that symmetry leaves distinct, and misses further points near the edges by about 1 meV. The crystal's lattice planes lie up to 8.3 Å apart, so each k-point near a band edge was put on a line of 16 across the zone, at right angles to those planes. As a check, the sums were repeated with lines of half as many, with other random shifts. That changes the given tables of Seebeck coefficients and conductivities by 2% or less, with a coefficient's size taken as at least 86 μV/K and at most 500.", "A null Seebeck coefficient at one doping is where the Fermi level would lie over 0.5 eV beyond the gap, which wasn't calculated."]}, "run_times": {"this_property": ["r²SCAN+SOC single point with band energies, 6 runs (22 atoms, 24 k-points): from 18 s (bands at 28 k-points) to 87 s (bands at 45 k-points) on 16 vCPUs, summing to 4.1 min.", "Gaussian-process model of a hybrid's correction to the bands, 3 runs: 1 to 2 s each on 4 vCPUs (AMD EPYC), summing to 5 s.", "HSE06+SOC single point with band energies, 3 runs (22 atoms, 8 k-points, light settings): from 99 s (bands at 12 k-points) to 2.0 min (bands at 9 k-points) on 32 vCPUs (Intel Xeon), summing to 5.5 min.", "r²SCAN+SOC single point with band energies, 3 runs (22 atoms, 24 k-points, bands at 80 k-points): 1.8 to 2.4 min each on 16 vCPUs (Intel Xeon), summing to 6.4 min.", "BoltzTraP2, band interpolation and Boltzmann transport, 2 runs (22 atoms, 8 bands): 13 s (313 irreducible k-points) and 14 s (390 irreducible k-points) on 4 vCPUs (AMD EPYC).", "BoltzTraP2, band interpolation and search for valleys (22 atoms, 8 bands, 156 irreducible k-points): 3 s on 4 vCPUs (AMD EPYC).", "Together these used 5.8 vCPU-hours."]}}